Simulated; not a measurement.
{"formula": "Ba2TaN3", "space_group": "C2/c", "property": "vacancy", "of": {"defect": "N vacancy", "site": ["N", "8f", 0.1911, 0.3428, 0.3713], "charge": 0}, "method": {"name": "r²SCAN supercell, relaxed in a fixed cell", "program": "dft", "known_error": "In 25 pure metals the vacancy's energy was 0.3 eV from the measured one on average and up to 1.1 eV off, and five vacancies other than O's in compounds with a gap were 0.2 to 1.1 eV too low; no alloy or metallic compound was checked, and of magnetic compounds only two oxides, whose O vacancies were 0.3 and 0.9 eV too high."}, "notes": ["It is in a supercell of 72 atoms that repeats every 11.0 Å.", "In the compound the chemical potential of N is at most its element's, and wherever it is lower, the vacancy costs less by as much.", "Only the neutral defect was calculated, though in a crystal with a gap a charged one may cost less.", "An element's sites are numbered in the order in which the structure lists them.", "The values leave out spin–orbit coupling.", "The remaining notes are on the crystal's structure and ground state.", "One of its competing phases is an azide, and r²SCAN makes azides too stable beside N₂. So an azide can seem stable though the real one would release energy by giving off N₂.", "The gap in r²SCAN is typically 20 to 30% too narrow, by our tests."], "values": {"formation_energy_with_its_atom_put_in_its_element_eV": 3.74, "the_same_with_no_atom_moved_eV": 4.06, "element_as": "N₂ molecules", "change_of_net_moment_muB": 1.0}, "structure": {"cell": {"a": 6.171, "b": 11.853, "c": 13.303, "beta": 91.19}, "sites": [["Ba", "8f", 0.2435, 0.1141, 0.4238], ["Ba", "8f", 0.2495, 0.1977, 0.859], ["Ta", "8f", 0.2403, 0.4972, 0.3336], ["N", "4e", 0, 0.0072, 0.25], ["N", "4e", 0, 0.5599, 0.25], ["N", "8f", 0.1911, 0.3428, 0.3713], ["N", "8f", 0.2255, 0.0903, 0.0503]], "relaxed_in": "r²SCAN", "starting_structure": "a calculated one from the Materials Project"}, "ground_state": {"method": "r²SCAN", "program": "dft", "energy_above_hull_meV_per_atom": 0, "magnetic_order": "none"}, "notes_on_the_results": {"notes": ["Of the sites that DFT relaxed, the cheapest is N3.", "Relaxing moves the nearest atom, Ta, by 0.11 Å outwards.", "The crystal's gap in r²SCAN is 2.38 eV, and the vacancy leaves 2.0 electrons in it, about 1.1 eV above the valence band, and 1.0 electrons in levels about 0.2 eV under the conduction band. In so small a cell, the vacancy's energy can lie 0.5 eV from a lone one's.", "A learned potential (PET-OMat) gave DFT its first guesses, and found no other low minimum by pushing the atoms around this vacancy. From the undistorted crystal, DFT reached the same energy. Also relaxed: N2, 0.24 eV higher (its largest move is N's 0.29 Å and its highest filled level lies about 1.7 eV above the valence band); N4, 0.28 eV higher (its largest move is Ba's 0.21 Å and its highest filled level lies about 2.4 eV above the valence band); N1, 0.43 eV higher (its largest move is N's 0.32 Å, its shortest new contact is Ta–Ta at 3.42 Å and its highest filled level lies about 1.7 eV above the valence band)."]}, "run_times": {"this_property": ["The learned potential PET-OMat, relaxations of a supercell with a vacancy (71 atoms, 4 defect positions): 99 s on 16 vCPUs (AMD EPYC).", "r²SCAN relaxation in a fixed cell, 9 runs (6 k-points): from 31 s (71 atoms, 5 steps) to 99 s (71 atoms, spin-polarised, 8 steps) on 16 vCPUs (AMD EPYC), summing to 7.2 min.", "r²SCAN relaxation in a fixed cell, 2 runs (71 atoms, 6 k-points): 66 s (7 steps) and 2.6 min (6 steps) on 4 vCPUs (Intel Xeon).", "r²SCAN relaxation in a fixed cell (71 atoms, 6 k-points, spin-polarised, 8 steps): 8 s on one H100 GPU.", "r²SCAN single point, 13 runs (71 atoms, spin-polarised): from 30 s (6 k-points) to 2.1 min (16 k-points) on 16 vCPUs (AMD EPYC), summing to 11 min.", "r²SCAN single point, 6 runs: from 22 s (24 atoms, 18 k-points) to 1.7 min (71 atoms, 6 k-points) on 4 vCPUs, summing to 7.1 min.", "Together these used 6.1 vCPU-hours and 8 s of an H100.", "Its runs, timed or not, include those on the perfect crystal, but not any shared ones behind its element's energy."]}}